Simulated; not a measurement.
{"formula": "NaCr5Se8", "space_group": "C2/m", "property": "electronic permittivity and Born charges", "method": {"name": "HSE06 perturbation theory, with the ions held, on the structure from r²SCAN, in its magnetic order", "program": "dft", "known_error": "In our tests of HSE06 on 15 magnetic insulators, beside four in which it gave no value or didn't finish, the electronic permittivity was typically 6% from the measured one, and no crystal's mean error was much over 10%, except in two compounds of Eu, whose values were 20 and 51% too high."}, "notes": ["The indices and the reflectance, at normal incidence, hold well below the gap and above the vibrations, and the polarisability is by Clausius and Mossotti's relation. A single permittivity is a mean over directions, and the single index and the reflectance follow from the mean electronic permittivity. The principal indices are listed lowest first, and the birefringence is their spread.", "Tensors have x along a and y in the plane of a and b, and a Born tensor is that of the atom at its site's listed position, with a row for each direction of the field. An element's sites are numbered in the structure's order.", "The remaining notes are on the crystal's structure and ground state.", "r²SCAN can choose the wrong magnetic order, or give one to a crystal that really has none."], "caution": "Some of these results are doubtful; see the notes after them.", "values": {"electronic_permittivity": 10.2, "refractive_index": 3.2, "principal_refractive_indices": [3.012, 3.113, 3.46], "birefringence": 0.448, "reflectance_below_the_gap": 0.274, "electronic_polarisability_Å3_per_formula_unit": 54.2, "electronic_permittivity_tensor": [[9.46, 0, 0.3], [0, 12.0, 0], [0.3, 0, 9.3]], "born_charges_e": [{"site": "Na", "mean": 1.74, "tensor": [[1.76, 0, -0.09], [0, 1.26, 0], [0.04, 0, 2.2]]}, {"site": "Cr1", "mean": 2.11, "tensor": [[3.14, 0, -0.28], [0, 2.32, 0], [-0.17, 0, 0.86]]}, {"site": "Cr2", "mean": 2.27, "tensor": [[2.54, 0, -0.1], [0, 3.01, 0], [0.13, 0, 1.27]]}, {"site": "Cr3", "mean": 2.39, "tensor": [[1.16, 0, 0.48], [0, 2.81, 0], [0.48, 0, 3.2]]}, {"site": "Se1", "mean": -1.49, "tensor": [[-2.28, 0, -0.42], [0, -0.79, 0], [-0.72, 0, -1.4]]}, {"site": "Se2", "mean": -2.31, "tensor": [[-1.43, 0, 0.32], [0, -3.51, 0], [0.52, 0, -2.0]]}, {"site": "Se3", "mean": -1.29, "tensor": [[-1.02, 0, -0.19], [0, -1.56, 0], [-0.29, 0, -1.28]]}, {"site": "Se4", "mean": -1.5, "tensor": [[-1.43, 0, 0.09], [0, -1.75, 0], [-0.06, 0, -1.32]]}]}, "structure": {"cell": {"a": 19.059, "b": 3.664, "c": 8.987, "beta": 106.44}, "sites": [["Na", "2a", 0, 0, 0], ["Cr", "2d", 0, 0.5, 0.5], ["Cr", "4i", 0.1561, 0, 0.4664], ["Cr", "4i", 0.2044, 0, 0.8338], ["Se", "4i", 0.0774, 0, 0.6475], ["Se", "4i", 0.2629, 0, 0.3469], ["Se", "4i", 0.3303, 0, 0.0119], ["Se", "4i", 0.4211, 0, 0.6892]], "relaxed_in": "r²SCAN", "starting_structure": "a calculated one from the Materials Project"}, "ground_state": {"method": "r²SCAN", "program": "dft", "energy_above_hull_meV_per_atom": 15, "magnetic_order": "ferromagnetic"}, "notes_on_the_results": {"notes": ["Those differ slightly, which adds to the error of any difference between the runs, and can by itself fail a check.", "The field's first k-mesh was too coarse, so HSE06's response is from a finer one.", "Where the gap without exact exchange is narrow or closed, as it is here, HSE06's electronic permittivity can be far off.", "The structure's stability wasn't tested in HSE06. In r²SCAN a vibration at Γ is imaginary, at 58i cm⁻¹.", "The remaining notes are on the crystal's structure and ground state.", "Without a U, the gap in r²SCAN of a compound with moments on an open d shell can be several times too narrow."]}, "run_times": {"this_property": ["HSE06 single point (14 atoms, 24 k-points, spin-polarised): 44 s on 16 vCPUs (AMD EPYC).", "HSE06 DFPT permittivity and Born charges with their ground state (14 atoms, 24 k-points, spin-polarised): 74 min on 32 vCPUs (AMD EPYC).", "PBEsol+U single point, 12 runs (14 atoms, spin-polarised): from 9 s (25 k-points, light settings) to 53 s (40 k-points) on 4 vCPUs (AMD EPYC), summing to 5.8 min.", "PBEsol+U single point (14 atoms, 150 k-points, spin-polarised): 16 s on 16 vCPUs (AMD EPYC).", "PBEsol+U search for the lowest filling of the orbitals, 2 runs (14 atoms, 10 k-points, spin-polarised, light settings): 10 to 20 s each on 4 vCPUs (AMD EPYC).", "PBEsol+U single point with band energies, 3 runs (14 atoms, 150 k-points, spin-polarised): from 20 s (bands at 45 k-points) to 44 s (bands at 148 k-points) on 16 vCPUs (AMD EPYC), summing to 91 s.", "HSE06 DFPT permittivity and Born charges with their ground state (14 atoms, 120 k-points, further k-points of its own for the field's response, spin-polarised): 69 min on 32 vCPUs (Intel Xeon).", "Together these used 78 vCPU-hours."]}}